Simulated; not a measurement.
{"material": "amorphous Si₈₉Ti₁₁ oxide", "nominal_atomic_percent": {"O": 66.67, "Si": 29.67, "Ti": 3.67}, "how_its_cells_were_made": "The learned potential PET-MAD-S 1.6 cooled 6 melts of about 100 atoms (starting temperature 4400 to 4500 K) at 96 to 99 K/ps, with its pressure corrected to DFT's, to 45% of their starting temperature, and then to 300 K in a few ps. VASP, in r²SCAN+rVV10 without spin, then relaxed each glass's atoms and volume at 0 K. Springs kept the hot anions from pairing. So fast a quench leaves more disorder than a real glass has, and the composition may really crystallise or unmix.", "cell": "Number 3 of 6. One cell's values scatter about the glass's.", "atoms_in_the_cell": {"O": 66, "Si": 29, "Ti": 4}, "structure": {"method": "A learned potential's quench, last relaxed in r²SCAN+rVV10 by our DFT code.", "cubic_cell_side_angstrom": 11.357, "positions_angstrom": {"O": [[7.66, 9.59, 5.92], [6.87, 5.21, 3.71], [1.28, 8.7, 8.31], [2.57, 3.08, 7.97], [8.97, 7.2, 2.36], [2.36, 7.34, 1.83], [5.39, 9.87, 10.52], [8.77, 6.9, 9.59], [2.52, 4.93, 1.07], [7.6, 2.68, 0.94], [7.54, 4.76, 6.15], [5.66, 3.31, 10.59], [0.01, 3.44, 4.09], [10.24, 1.18, 4.89], [1.17, 7.38, 6.11], [7.52, 8.76, 0.52], [6.99, 0.87, 6.08], [10.17, 9.15, 9.76], [6.35, 7.16, 2.15], [3.29, 10.18, 9.03], [5.75, 10.17, 7.22], [6.23, 2.94, 7.49], [5.78, 4.59, 1.45], [1.5, 4.44, 9.96], [2.4, 3.37, 5.23], [2.63, 8.34, 4.14], [4.54, 0.98, 9.93], [5.39, 5.35, 7.77], [0.8, 0.62, 1.09], [3.82, 6.72, 6.01], [7.2, 0.63, 2.73], [7.67, 5.09, 11.17], [10.14, 1.58, 10.99], [0.58, 3.19, 0.75], [3.08, 9.15, 6.55], [1.04, 9.76, 10.96], [11.33, 9.76, 6.16], [1.81, 5.33, 3.56], [1.2, 1.63, 9.67], [7.32, 0.06, 0.18], [7.65, 9.33, 3.09], [7.88, 4.6, 8.67], [4.42, 1.49, 6.19], [0.44, 7.11, 10.41], [10.23, 7.8, 7.55], [5.33, 1.51, 1.07], [10.57, 8.49, 0.88], [3.86, 7.59, 8.46], [10.34, 0.42, 7.86], [3.17, 10.94, 0.25], [2.26, 2.89, 2.69], [5.71, 10.59, 4.42], [8.75, 3.32, 4.16], [3.17, 2.59, 0.13], [10.17, 1.93, 2.31], [6.17, 7.58, 7.04], [1.71, 9.86, 2.2], [10.1, 4.8, 10.27], [5.64, 10.13, 1.74], [6.17, 2.99, 4.83], [0.16, 7.87, 3.17], [7.94, 9.0, 8.46], [4.27, 5.86, 3.0], [11.17, 3.1, 8.38], [1.39, 0.89, 6.37], [11.08, 5.91, 1.37]], "Si": [[6.75, 4.47, 7.54], [11.04, 1.8, 0.95], [1.67, 10.65, 0.79], [6.93, 1.24, 1.25], [6.54, 10.51, 3.04], [1.35, 3.16, 9.01], [1.67, 8.4, 2.85], [5.83, 5.71, 2.6], [10.54, 7.31, 1.98], [7.4, 4.05, 4.69], [0.29, 8.41, 7.02], [2.18, 3.34, 1.13], [4.78, 6.79, 7.34], [10.1, 2.44, 3.87], [2.68, 7.84, 5.66], [5.92, 2.08, 6.15], [2.78, 5.88, 2.38], [8.63, 5.34, 9.89], [4.65, 2.12, 11.08], [6.9, 8.98, 7.25], [4.08, 10.82, 10.27], [6.49, 10.0, 0.33], [2.9, 8.91, 8.15], [7.66, 8.09, 2.03], [6.47, 10.73, 5.84], [1.58, 3.75, 3.91], [6.71, 3.92, 0.33], [11.28, 8.61, 10.8], [9.29, 8.2, 8.81]], "Ti": [[11.08, 0.21, 6.23], [0.27, 5.41, 11.01], [2.72, 2.11, 6.45], [10.8, 1.54, 9.24]]}}, "density": {"method": "The volume that VASP's r²SCAN+rVV10 gave after the learned potential's quench.", "known_error": "It was 4% from the measured density (root mean square) in 45 oxide glasses and dense films.", "g_per_cm3": 2.34}, "thermal_conductivity": {"method": "Calculated by the harmonic theory of Allen and Feldman, in r²SCAN+rVV10 without spin, by our plane-wave PAW DFT code. That relaxed the cell's atoms again at its volume, to 0.003 eV/Å, and found its force constants by perturbation theory, at 500 eV and Γ. They were interpolated to 4×4×4 wavevectors, with the long-ranged forces of the Born charges. A mode's diffusivity sums its couplings to the others by the heat flux, and we gave that sum's delta function a Gaussian's standard deviation of 1.5 meV, which is four spacings of the lower half of the modes. The modes have Bose–Einstein statistics, and the structure is frozen at every temperature. Anharmonicity, the long free paths of sound waves, any electrons' heat and a film's interfaces are left out.", "known_error": "It usually reads low, and it failed its check on films. For about 55 bulk oxide glasses at room temperature, it gave a median 0.8 of the measured value, and 0.65 to 1.1 for eight in ten. About a quarter of those were measured as diffusivities, which we multiplied by our own heat capacities. For 19 oxide and nitride films the median was 0.8 too, but that range was 0.5 to 1.6, and it predicted the changes between one laboratory's films no better than assuming none. In–Zn and In–Ga–Zn oxides read 0.45 to 0.75, and no oxide of Hf or Zr could be checked. Other temperatures are nearly unchecked, and the cold values can be much lower still, as Si₃N₄'s was at 100 K.", "at_300_k_w_per_m_k": 0.802, "along_x_y_and_z_at_300_k_w_per_m_k": [0.828, 0.841, 0.736], "by_temperature_w_per_m_k": {"100 K": 0.417, "150 K": 0.565, "200 K": 0.667, "250 K": 0.743, "300 K": 0.802, "400 K": 0.883, "500 K": 0.935, "600 K": 0.969}}, "dielectric_response": {"method": "Perturbation theory in r²SCAN+rVV10 by our DFT code, on a shifted 2×2×2 mesh, with the ions' part from the harmonic modes at Γ. One soft mode can dominate that part in a cell.", "known_error": "These weren't themselves checked against measurements. In 356 oxide cells both constants were a median 2% above those of a method in VASP, whose static constant erred by about 25% against measured oxides. That one was 1.6 to 1.8 times too high for five of nine films with much La or Zr, and only 0.4 to 0.6 of the four highest measured constants, those of Nb₂O₅, SrTa₂O₆, LaLuO₃ and a bismuth borate.", "electronic_dielectric_constant": 2.33, "static_dielectric_constant": 4.22, "mean_born_charges_e": {"O": -1.64, "Si": 3.22, "Ti": 3.7}}, "run_times": ["r²SCAN+rVV10 relaxation, perturbation theory with a field and Allen–Feldman sums in our DFT code (99 atoms): 476 s on 16 vCPUs (AMD EPYC)."]}